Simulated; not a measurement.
{"formula": "Ba2HfTiN4", "space_group": "P4mm", "property": "lattice thermal conductivity", "of": {"temperature_K": 300}, "method": {"name": "the phonons' Boltzmann equation with three-phonon, four-phonon and isotope scattering, and wave-like tunnelling between branches, on forces from r²SCAN", "program": "The DFT code, phono3py 4.13 and FourPhonon 1.3, with our own scripts for the force constants", "known_error": "In our test of r²SCAN near 300 K on 44 crystals that are bonded in three dimensions, it lay typically 13% above single crystals' measured values and 50% above polycrystals', and one in ten was off by a factor of 2."}, "notes": ["Hf and Ti are ordered here on sites with like surroundings, over which a real sample may mix them at random. The conductivity is the ordered model's. Scattering by disorder is left out, so the disordered alloy's may be several times lower, above all where it mixes unlike masses.", "The conductivity is a mean over directions, for the perfect lattice as it is at 0 K, whether or not that survives to this temperature.", "The force constants were fitted to the forces in 140 randomly displaced supercells, with Born charges found by perturbation theory with r²SCAN.", "The strongest bonds set the cubic forces' share, which says little of a loosely held atom.", "The carriers' medians are weighted by the heat that each mode carries, and that of the free path needn't be the product of the other two. These medians follow whichever modes still carry the heat, so more scattering can raise them.", "Branches are counted from the lowest at each wavevector.", "The phonons' mesh has 1,183 wavevectors, and a listed mode's share of the heat is that of all its equivalent wavevectors together. The modes nearest Γ also stand for the longer waves that the mesh misses, so their shares, and those of the lowest frequencies, depend on the mesh.", "Tunnelling between branches is in the conductivity, and is left out of the shares of the heat and of the medians.", "An element's sites are numbered in the order in which the structure lists them.", "Wavevectors q are in the reciprocal axes of the conventional cell.", "The values leave out spin–orbit coupling.", "The remaining notes are on the crystal's structure and ground state.", "The gap in r²SCAN is typically 20 to 30% too narrow, by our tests."], "values": {"conductivity_W_per_m_K": 6.8, "conductivity_by_axis_W_per_m_K": {"a": 7.7, "b": 7.7, "c": 4.8}, "isotopically_pure_conductivity_W_per_m_K": 6.8, "conductivity_in_100_nm_grains_W_per_m_K": 4.8, "conductivity_by_axis_within_one_100_nm_grain_W_per_m_K": {"a": 5.6, "b": 5.6, "c": 3.1}, "frequency_below_which_heat_is_carried_in_100_nm_grains_cm-1": {"50%": 85, "90%": 383}, "percent_of_heat_by_the_lowest_three_branches_in_100_nm_grains": 45, "lattice_thermal_diffusivity_mm2_per_s": 3.4, "isochoric_heat_capacity_MJ_per_m3_K": 1.98, "heat_carriers": {"median_free_path_nm": 23, "median_speed_km_per_s": 2.3, "median_lifetime_ps": 11, "percent_of_heat_capacity_that_carries_half_the_heat": 2.7}, "frequency_below_which_heat_is_carried_cm-1": {"50%": 66, "90%": 311}, "percent_of_heat_by_frequency_cm-1": {"0 to 50": 37, "50 to 100": 32, "100 to 150": 14, "150 to 200": 0, "200 to 250": 2, "250 to 300": 3, "300 to 350": 3, "350 to 400": 2, "400 to 450": 2, "over 450": 4}, "percent_of_heat_by_branch": {"1": 24, "2": 16, "3": 18, "4": 5, "5": 9, "6": 3, "7 to 24": 24}, "modes_that_carry_the_most_heat": [{"branch": 3, "at": "q = (1/13, 0, 0)", "equivalent_wavevectors": 4, "frequency_cm-1": 31, "speed_km_per_s": 4.8, "lifetime_ps": 55, "percent_of_heat": 3.9}, {"branch": 1, "at": "q = (1/13, 0, 0)", "equivalent_wavevectors": 4, "frequency_cm-1": 15, "speed_km_per_s": 2.5, "lifetime_ps": 160, "percent_of_heat": 3.2}, {"branch": 3, "at": "q = (1/13, 0, 1/7)", "equivalent_wavevectors": 8, "frequency_cm-1": 40, "speed_km_per_s": 4.6, "lifetime_ps": 29, "percent_of_heat": 3.0}, {"branch": 2, "at": "q = (1/13, 0, 1/7)", "equivalent_wavevectors": 8, "frequency_cm-1": 28, "speed_km_per_s": 3.4, "lifetime_ps": 35, "percent_of_heat": 2.0}, {"branch": 3, "at": "q = (0, 0, 1/7)", "equivalent_wavevectors": 2, "frequency_cm-1": 26, "speed_km_per_s": 4.5, "lifetime_ps": 66, "percent_of_heat": 1.8}, {"branch": 3, "at": "q = (1/13, 1/13, 1/7)", "equivalent_wavevectors": 8, "frequency_cm-1": 56, "speed_km_per_s": 4.8, "lifetime_ps": 16, "percent_of_heat": 1.7}, {"branch": 2, "at": "q = (1/13, 0, 0)", "equivalent_wavevectors": 4, "frequency_cm-1": 25, "speed_km_per_s": 3.6, "lifetime_ps": 41, "percent_of_heat": 1.7}, {"branch": 1, "at": "q = (1/13, 0, 1/7)", "equivalent_wavevectors": 8, "frequency_cm-1": 21, "speed_km_per_s": 2.4, "lifetime_ps": 57, "percent_of_heat": 1.6}], "heat_capacity_weighted_anharmonic_linewidth_percent_of_frequency": 1.6, "cubic_forces_at_classical_thermal_displacements_percent_of_harmonic": 14, "four_phonon_percent_of_heat_carrying_phonons_scattering": 8, "tunnelling_percent_of_conductivity": 3}, "structure": {"cell": {"a": 4.055, "c": 8.242}, "sites": [["Ba", "1a", 0, 0, 0], ["Ba", "1b", 0.5, 0.5, 0.3194], ["Hf", "1a", 0, 0, 0.5911], ["Ti", "1b", 0.5, 0.5, 0.7571], ["N", "1a", 0, 0, 0.3499], ["N", "1b", 0.5, 0.5, 0.976], ["N", "2c", 0.5, 0, 0.6834]], "relaxed_in": "r²SCAN", "starting_structure": "a calculated one from the Open Quantum Materials Database"}, "ground_state": {"method": "r²SCAN", "program": "dft", "energy_above_hull_meV_per_atom": 6, "magnetic_order": "none"}, "notes_on_the_results": {"notes": ["The conductivity would be 10% higher without four-phonon scattering, and 3% lower in the relaxation-time approximation.", "Our own correction for the longest sound waves, which phono3py's mesh samples poorly, gives 10% of the conductivity.", "The grains' walls are taken to scatter every phonon. The conductivity in grains includes 0.19 W/(m K) of tunnelling, which was calculated again with the walls' scattering added to the modes' widths. The values by axis within one grain include tunnelling.", "By the fitted force constants, the lowest optical mode at Γ is 80 cm⁻¹, moving the atoms mostly perpendicular to c, with 97% of its kinetic energy on Ba (54% on Ba2 and 43% on Ba1); and the lowest mode of the waves that double the cell, at Z, is 40 cm⁻¹, moving the atoms mostly perpendicular to c, with 49% of its kinetic energy on Hf, 27% on Ba (17% on Ba2 and 10% on Ba1), 14% on N and 10% on Ti. Under 40 cm⁻¹ the fit can be off by tens of cm⁻¹, and can hide a weak instability. A mode can be low because its atoms are heavy, so these shares needn't show which atom is held most loosely.", "A separate calculation of its harmonic spectrum, by frozen waves, found no imaginary mode at its own wavevectors."]}, "run_times": {"this_property": ["Drawing of randomly displaced supercells: 1 s on 4 vCPUs (Intel Xeon).", "r²SCAN single point, 126 runs: from 8 s (24 atoms, 12 k-points) to 40 s (32 atoms, 12 k-points) on 4 vCPUs, summing to 38 min.", "r²SCAN single point, 18 runs: from 8 s (40 atoms, 12 k-points) to 21 s (40 atoms, 3×3×3 k-mesh) on 16 vCPUs (AMD EPYC), summing to 3.5 min.", "r²SCAN DFPT permittivity and Born charges with their ground state (8 atoms, 192 k-points, further k-points of its own for the field's response): 18 s on 16 vCPUs (AMD EPYC).", "phono3py and FourPhonon, phonon Boltzmann transport with three-phonon scattering and randomly sampled four-phonon processes, after a fit of force constants to given forces (8 atoms, 1,183 three-phonon q-points): 2.5 min on 16 vCPUs (AMD EPYC).", "Together these used 4.2 vCPU-hours."]}}